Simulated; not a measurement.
{"material": "amorphous SiO₂/largely crystalline HfO₂ with an oxide layer of 75% Ta and 25% Be", "family": "dipole layers between amorphous silica and largely crystalline hafnia", "design": {"dopant": "Ta", "codopant": "Be", "share": 25}, "added_cations_1e14_per_cm2": {"Be": 1.81, "Ta": 5.44}, "method": "Learned potentials made this structure. NEP89 quenched the two films, and PET-MAD relaxed them, and then, with every mass set to 25 u, melted the middle of the stack at 5000 K, held it at 3200 K for 4.5 ps, cooled it to 1400 K in 9 ps and then to 100 K, and relaxed it. r²SCAN at 500 eV (PAW, Γ point, dipole correction) then relaxed it for up to 12 steps, towards 0.12 eV/Å. Atoms tagged 0 stayed where the potentials put them, and those tagged 2 moved as one body. The undoped stacks' and crystalline oxides' values were calculated beforehand in the DFT code, with the same PAW files. A threshold shift is the vacuum step of a blank, which is the same stack with a layer of HfO₂, less this stack's.", "check_against_measurements": "This method missed its check: for six elements, differences between mean shifts were 0.32 V off, where 0.25 was allowed and predicting no change gives 0.44. That supports a large change's direction, and not its size. The other quantities are unchecked. No measured shift was compared for Be.", "limits": "There is no silicon channel, gate metal or fixed charge, and the layer was put at the interface by hand. The potentials have no explicit long-range electrostatics. PET-MAD's energies favour large dipoles more than r²SCAN's do, so it probably exaggerates differences between layers. The slab's free faces can set its gap. The melt's height is fixed by an assumed volume for each oxide, which the added thickness mostly repeats.", "note": "This is one small glass. Its step scatters from glass to glass by 0.6 to 1.2 V, depending on the layer, so only the mean of many is a prediction. A state's shares are as the DFT code divides it among the atoms, and another division would give other shares.", "zero_of_the_shifts": "The blank only adds HfO₂ to HfO₂, which should shift nothing, yet its vacuum step lies 0.26 ± 0.05 V from that of the stack with no layer, for an unknown cause. So the zero of these shifts is unsure by about that much, and those from the blank were mostly more negative than the measured ones. This layer's mean shift is negative from the blank and positive from the stack with no layer, so the calculation doesn't show which way it moves a threshold.", "threshold_shift_of_all_cells_V": {"mean": -0.051, "standard_error": 0.069, "cells": 128, "mean_from_the_stack_with_no_layer": 0.214}, "r2SCAN": {"vacuum_step_hafnia_less_silica_eV": -1.502, "slab_gap_eV": 4.019, "highest_filled_state_shares": {"O": 0.95, "Si": 0.01, "Hf": 0.03, "Ta": 0.0, "Be": 0.0}, "lowest_empty_state_shares": {"O": 0.37, "Si": 0.01, "Hf": 0.04, "Ta": 0.58, "Be": 0.0}, "threshold_shift_V": 0.357, "largest_force_left_eV_per_angstrom": 0.111, "dopants": {"Be": {"effective_coordination_number": 2.91, "oxygen_bond_angstrom": 1.546, "share_of_its_oxygens_on_Si": 0.5, "share_of_its_oxygens_on_Hf": 0.83}, "Ta": {"effective_coordination_number": 4.84, "oxygen_bond_angstrom": 1.929, "share_of_its_oxygens_on_Si": 0.32, "share_of_its_oxygens_on_Hf": 0.61}}, "Si_O_Si_bridges": 40, "oxygens_on_one_Si": 16, "O_O_bonds": 0}, "structure_from_the_learned_potentials": {"cell_angstrom": [10.5, 10.5, 29.0], "elements": "O O O O O O O O O Si O O Si Si O Si Si Si O O O O O O O Si O O O O O Si O O O O O O O O O O Si Si Si O Si O O O Si O O O Si Si O O Si Si Si O Si O Si Si O O Si O Si Si O Hf O O Hf Hf Hf O O Hf Hf O O O O Hf O O O O Hf Hf Hf Hf Hf O O O O Hf Hf O O O Hf O Hf O O O Hf Hf O O Hf O O Hf O Hf O O O Hf Hf O O O O O O Hf O O O O O O O O O O Ta O O O O Ta O O O Be O Ta Be O O O Ta O O O O O Ta O Ta", "tags": "0110111011010100010100100010011100100001110011011111110100010000010011112111221212211112112211111122211222221222112122222212122111112212221211111111111111111111111111111", "positions_angstrom": [[2.528, 2.356, 7.679], [2.443, 7.496, 10.754], [9.383, 10.176, 10.81], [9.384, 2.866, 5.406], [5.398, 4.753, 13.644], [7.367, 3.353, 12.912], [9.881, 9.934, 13.459], [5.701, 1.542, 8.064], [3.874, 2.396, 10.29], [2.415, 8.504, 9.469], [9.777, 0.232, 5.676], [7.561, 5.172, 15.047], [1.121, 2.605, 8.453], [8.74, 10.124, 12.319], [4.651, 5.591, 5.136], [5.046, 5.304, 8.291], [5.757, 1.38, 6.451], [10.049, 9.323, 9.623], [10.267, 6.33, 7.492], [1.57, 7.143, 15.449], [6.161, 8.542, 7.794], [0.676, 4.146, 8.296], [7.827, 6.57, 11.486], [8.3, 8.687, 6.124], [2.06, 7.514, 8.277], [2.782, 2.344, 6.06], [6.521, 2.113, 10.53], [6.246, 7.569, 5.351], [6.214, 5.723, 7.259], [9.759, 7.763, 10.022], [1.189, 9.552, 9.629], [9.232, 6.394, 10.731], [2.756, 3.814, 5.372], [6.211, 10.37, 5.977], [3.015, 6.307, 13.307], [10.495, 1.789, 7.611], [9.468, 9.701, 8.13], [2.093, 6.323, 5.967], [4.251, 1.66, 5.838], [3.918, 9.076, 9.256], [1.309, 2.315, 10.006], [6.232, 8.454, 10.42], [6.706, 8.83, 6.297], [8.045, 3.649, 5.992], [5.152, 9.287, 15.708], [5.273, 1.73, 12.734], [3.29, 5.213, 5.955], [7.687, 8.905, 12.532], [7.887, 0.957, 12.469], [4.833, 6.631, 9.194], [2.466, 2.94, 10.976], [5.51, 4.02, 9.115], [1.656, 4.223, 14.414], [10.434, 5.725, 11.594], [1.117, 7.121, 7.006], [1.762, 2.652, 14.029], [1.428, 1.684, 5.411], [7.371, 4.934, 5.164], [9.78, 4.975, 8.258], [6.722, 2.028, 12.154], [6.162, 5.963, 5.653], [6.855, 2.518, 6.016], [9.676, 9.382, 6.56], [8.59, 4.231, 7.432], [10.389, 1.69, 5.98], [5.306, 8.19, 9.126], [3.717, 4.89, 7.485], [0.492, 8.458, 6.314], [6.8, 7.795, 11.792], [9.002, 5.282, 9.607], [5.341, 2.448, 9.469], [6.736, 4.017, 14.242], [3.743, 9.078, 23.864], [2.372, 0.496, 15.928], [0.326, 0.35, 20.218], [3.098, 1.784, 14.414], [1.994, 2.677, 23.433], [1.994, 7.926, 23.431], [8.739, 6.226, 16.266], [7.246, 6.637, 23.8], [8.062, 1.218, 15.554], [3.743, 5.262, 22.333], [5.494, 7.925, 23.432], [10.462, 7.917, 19.611], [8.771, 5.007, 18.36], [5.102, 0.137, 14.792], [7.636, 2.804, 19.823], [0.247, 0.012, 22.333], [3.807, 0.416, 20.251], [6.066, 2.806, 17.915], [0.242, 3.828, 23.857], [5.493, 9.392, 22.044], [9.184, 1.397, 19.645], [5.73, 1.823, 19.732], [4.178, 3.675, 17.497], [2.031, 1.578, 19.769], [6.104, 1.372, 16.423], [8.229, 7.543, 17.767], [0.245, 6.638, 23.8], [3.745, 1.388, 23.806], [1.994, 4.141, 22.042], [1.668, 6.916, 19.754], [3.808, 9.71, 18.61], [8.996, 9.396, 22.04], [1.996, 1.415, 21.852], [8.997, 6.667, 21.846], [8.994, 2.675, 23.426], [0.245, 9.08, 23.858], [7.192, 9.267, 18.524], [7.241, 3.826, 23.853], [5.491, 1.413, 21.846], [7.245, 1.386, 23.797], [8.894, 6.772, 19.674], [0.278, 4.27, 18.333], [5.494, 6.664, 21.848], [0.469, 2.828, 19.739], [5.492, 2.676, 23.427], [8.993, 4.145, 22.038], [9.0, 1.416, 21.844], [0.243, 5.261, 22.331], [1.996, 6.663, 21.848], [7.244, 0.01, 22.331], [0.851, 7.651, 12.924], [3.744, 3.829, 23.859], [2.078, 3.686, 17.285], [7.243, 5.262, 22.331], [3.744, 0.011, 22.337], [1.609, 5.971, 17.982], [5.323, 5.369, 18.211], [3.843, 2.83, 19.363], [3.755, 5.903, 20.213], [4.082, 1.805, 16.669], [1.997, 9.39, 22.04], [8.995, 7.928, 23.428], [7.088, 5.374, 20.176], [3.744, 6.636, 23.803], [0.244, 1.387, 23.803], [5.492, 4.143, 22.037], [5.275, 8.185, 18.632], [7.244, 9.078, 23.857], [7.388, 0.232, 20.161], [1.833, 2.47, 12.415], [6.085, 2.98, 15.277], [0.165, 5.388, 20.148], [1.845, 5.429, 15.985], [5.585, 7.257, 12.709], [3.758, 9.472, 16.574], [9.792, 2.44, 17.643], [3.808, 5.314, 15.848], [4.642, 6.342, 14.121], [6.513, 9.619, 16.521], [5.648, 0.33, 18.389], [9.499, 7.64, 15.196], [7.667, 4.23, 19.235], [5.196, 7.768, 15.247], [1.736, 6.242, 11.888], [4.471, 1.252, 13.859], [2.209, 0.505, 18.066], [10.372, 5.06, 16.337], [0.348, 10.067, 16.183], [5.464, 6.524, 19.638], [2.133, 9.669, 14.471], [7.24, 7.907, 20.056], [0.729, 1.847, 15.09], [2.785, 8.452, 19.555], [2.445, 4.584, 11.121], [0.496, 8.668, 14.447], [8.746, 0.166, 17.972], [9.661, 1.051, 16.375]]}, "structure_after_r2SCAN": {"cell_angstrom": [10.5, 10.5, 29.0], "elements": "O O O O O O O O O Si O O Si Si O Si Si Si O O O O O O O Si O O O O O Si O O O O O O O O O O Si Si Si O Si O O O Si O O O Si Si O O Si Si Si O Si O Si Si O O Si O Si Si O Hf O O Hf Hf Hf O O Hf Hf O O O O Hf O O O O Hf Hf Hf Hf Hf O O O O Hf Hf O O O Hf O Hf O O O Hf Hf O O Hf O O Hf O Hf O O O Hf Hf O O O O O O Hf O O O O O O O O O O Ta O O O O Ta O O O Be O Ta Be O O O Ta O O O O O Ta O Ta", "tags": "0110111011010100010100100010011100100001110011011111110100010000010011112111221212211112112211111122211222221222112122222212122111112212221211111111111111111111111111111", "positions_angstrom": [[2.528, 2.356, 7.679], [2.57, 7.503, 10.715], [9.538, 10.16, 10.789], [9.384, 2.866, 5.406], [5.86, 4.876, 13.651], [7.726, 3.492, 12.71], [10.159, 9.875, 13.412], [5.701, 1.542, 8.064], [4.013, 2.301, 10.289], [2.489, 8.513, 9.438], [9.777, 0.232, 5.676], [8.123, 5.143, 14.947], [1.121, 2.605, 8.453], [8.977, 10.17, 12.32], [4.651, 5.591, 5.136], [5.046, 5.304, 8.291], [5.757, 1.38, 6.451], [10.155, 9.322, 9.578], [10.267, 6.33, 7.492], [2.037, 7.17, 15.408], [6.161, 8.542, 7.794], [0.676, 4.146, 8.296], [8.062, 6.696, 11.547], [8.3, 8.687, 6.124], [2.06, 7.514, 8.277], [2.782, 2.344, 6.06], [6.741, 2.16, 10.432], [6.246, 7.569, 5.351], [6.214, 5.723, 7.259], [9.928, 7.753, 9.961], [1.287, 9.589, 9.562], [9.413, 6.413, 10.727], [2.756, 3.814, 5.372], [6.211, 10.37, 5.977], [3.338, 6.187, 13.193], [10.495, 1.789, 7.611], [9.468, 9.701, 8.13], [2.093, 6.323, 5.967], [4.251, 1.66, 5.838], [3.994, 9.083, 9.247], [1.391, 2.307, 10.0], [6.386, 8.469, 10.369], [6.706, 8.83, 6.297], [8.045, 3.649, 5.992], [5.67, 9.292, 15.621], [5.649, 1.824, 12.685], [3.29, 5.213, 5.955], [7.806, 9.059, 12.52], [8.254, 1.088, 12.433], [4.879, 6.628, 9.215], [2.608, 2.884, 10.93], [5.523, 4.026, 9.118], [2.121, 4.185, 14.418], [10.638, 5.753, 11.555], [1.117, 7.121, 7.006], [2.17, 2.624, 14.01], [1.428, 1.684, 5.411], [7.371, 4.934, 5.164], [9.78, 4.975, 8.258], [7.068, 2.122, 12.043], [6.162, 5.963, 5.653], [6.855, 2.518, 6.016], [9.676, 9.382, 6.56], [8.59, 4.231, 7.432], [10.389, 1.69, 5.98], [5.372, 8.182, 9.146], [3.717, 4.89, 7.485], [0.492, 8.458, 6.314], [6.993, 7.9, 11.762], [9.063, 5.285, 9.642], [5.458, 2.444, 9.464], [7.209, 4.076, 14.131], [4.315, 9.132, 23.808], [2.857, 0.452, 15.857], [0.889, 0.391, 20.157], [3.518, 1.75, 14.339], [2.566, 2.731, 23.378], [2.566, 7.98, 23.375], [9.207, 6.177, 16.254], [7.818, 6.691, 23.744], [8.587, 1.222, 15.543], [4.315, 5.316, 22.277], [6.066, 7.98, 23.376], [11.013, 7.955, 19.543], [9.306, 5.028, 18.313], [5.594, 0.142, 14.702], [8.183, 2.844, 19.751], [0.819, 0.067, 22.277], [4.361, 0.442, 20.187], [6.589, 2.84, 17.826], [0.814, 3.882, 23.801], [6.064, 9.447, 21.988], [9.732, 1.42, 19.609], [6.293, 1.858, 19.664], [4.682, 3.695, 17.437], [2.588, 1.617, 19.71], [6.614, 1.403, 16.341], [8.72, 7.542, 17.734], [0.817, 6.692, 23.744], [4.317, 1.442, 23.75], [2.566, 4.196, 21.986], [2.212, 6.958, 19.69], [4.351, 9.754, 18.538], [9.568, 9.451, 21.984], [2.568, 1.469, 21.796], [9.569, 6.722, 21.79], [9.566, 2.729, 23.371], [0.817, 9.134, 23.802], [7.723, 9.284, 18.475], [7.813, 3.88, 23.797], [6.062, 1.468, 21.79], [7.817, 1.441, 23.741], [9.45, 6.82, 19.624], [0.814, 4.28, 18.315], [6.066, 6.719, 21.792], [1.034, 2.872, 19.732], [6.064, 2.73, 23.371], [9.565, 4.199, 21.983], [9.571, 1.471, 21.788], [0.815, 5.316, 22.276], [2.568, 6.718, 21.792], [7.816, 0.064, 22.275], [1.163, 7.587, 12.95], [4.316, 3.883, 23.804], [2.588, 3.7, 17.285], [7.815, 5.316, 22.276], [4.316, 0.065, 22.281], [2.136, 5.997, 17.927], [5.886, 5.412, 18.146], [4.4, 2.857, 19.306], [4.324, 5.944, 20.16], [4.595, 1.861, 16.566], [2.569, 9.444, 21.984], [9.567, 7.982, 23.372], [7.646, 5.414, 20.125], [4.316, 6.691, 23.748], [0.816, 1.441, 23.748], [6.063, 4.197, 21.981], [5.817, 8.234, 18.609], [7.816, 9.132, 23.801], [7.92, 0.28, 20.114], [2.085, 2.413, 12.409], [6.635, 2.972, 15.141], [0.716, 5.435, 20.1], [2.304, 5.455, 15.948], [5.762, 7.352, 12.638], [4.279, 9.493, 16.499], [10.334, 2.434, 17.655], [4.262, 5.333, 15.818], [4.945, 6.38, 14.07], [7.018, 9.621, 16.449], [6.194, 0.374, 18.314], [9.954, 7.626, 15.233], [8.202, 4.273, 19.182], [5.652, 7.762, 15.183], [1.97, 6.2, 11.842], [4.918, 1.264, 13.81], [2.757, 0.546, 17.994], [10.869, 5.059, 16.308], [0.825, 10.035, 16.155], [6.026, 6.558, 19.577], [2.539, 9.645, 14.397], [7.807, 7.965, 20.03], [1.174, 1.829, 15.094], [3.307, 8.496, 19.453], [2.598, 4.526, 11.04], [0.866, 8.678, 14.416], [9.288, 0.154, 17.959], [10.171, 1.045, 16.376]]}, "run_times": ["melt and quench of 2 cells with the learned potential PET-MAD, 64 runs (169 atoms): 2,091 to 5,476 s each on 4 vCPUs (AMD EPYC, Intel Xeon).", "r²SCAN relaxation, 128 runs (169 atoms): 141 to 1,250 s each on 16 vCPUs (AMD EPYC, Intel Xeon).", "HSE06 single point, 4 runs (169 atoms): 439 to 1,078 s each on 16 vCPUs (AMD EPYC, Intel Xeon)."]}